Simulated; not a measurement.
{"property": "migration barrier, by several methods", "host": "BAs", "host_structure": "zinc-blende", "defect": "interstitial Ta", "charge": 0, "unpaired_electrons": 1, "definition": "The highest point of the lowest path that was found on which the guest can travel without end in at least one direction, counted from the defect's lowest form (a form is a relaxed local minimum), at a fixed charge and spin. As for diffusion in equilibrium, the path needn't pass through that form, though a guest that starts there has to get out of it first. The guest may take a host atom's site while that atom stays beside it (within 3.3 Å for the lowest form, unless the path has a lower one, and about 4.7 Å on the way, or 0.3 Å more in the larger cell). It leaves out the energy to form the defect, and any trapping at others. That path is r²SCAN's, for travel in all three dimensions. A rough first look in r²SCAN tried the charges +4, +3, +2, +1 and 0. This one was taken as the lowest of those over part of the gap. It needn't be the stable one at a given Fermi level.", "in_every_method": "The structures are r²SCAN's, in fixed supercells on the host's r²SCAN lattice, and the other methods' values are at those. A method shares the doubts of those that it builds on. There is no zero-point, thermal or spin–orbit term, and the two functionals have no added dispersion term. The number of unpaired electrons is held.", "check_against_measurements": "Only the two functionals were set against measurements of anything like this defect. The search can miss a lower form or path, which no later method would mend, and a measured barrier can include trapping or be along a harder direction.", "methods": [{"method": "r²SCAN", "program": "dft", "how": "Plane-wave PAW DFT, on the host's r²SCAN lattice, with the supercell fixed and all atoms free. Forms were relaxed from many starts and joined by climbing-image elastic bands, in r²SCAN at 420 eV, in 64 sites with 2×2×2 k-points. The search then went on from its low forms and hops in 216 sites with one mean-value k-point. In all it took 132 relaxations and 92 bands in r²SCAN. r²SCAN's barrier is from single points on the deciding structures, at 520 eV with 2×2×2 k-points. Those runs were made earlier, and aren't among the times below.", "known_error": "It missed 10 loosely measured barriers of interstitials, most in nitrides, by 0.43 eV on average (at worst 1.15 too low).", "barrier_eV": 3.16}, {"method": "HSE06", "program": "dft", "how": "r²SCAN's value, plus the change from r²SCAN to HSE06 in self-consistent single points, in 64 sites at 520 eV with 2×2×2 k-points.", "known_error": "With its own structures it did about as well as r²SCAN on those.", "barrier_eV": 3.17}, {"method": "RPA+ on r²SCAN's orbitals", "program": "dft", "how": "r²SCAN's value, plus the change from r²SCAN to exact exchange with random-phase correlation and a local short-range correction, evaluated once on r²SCAN's orbitals. That is for the whole cell of 64 sites at 500 eV, without the cores' correlation, at the one k-point (½, ½, 0).", "known_error": "It wasn't checked on this sort of defect, and was no nearer than r²SCAN to other guests' measured barriers. Another k-point moved its change by up to 0.24 eV in a test with a small gap, and by 0.03 or less in four others.", "barrier_eV": 3.15, "each_run_with_its_scf": ["17.6 minutes on 32 vCPUs, with 23 GiB", "17.9 minutes on 32 vCPUs, with 23 GiB"]}, {"method": "RPA+ on HSE06's orbitals", "program": "dft", "how": "HSE06's value, plus the change from HSE06 to exact exchange with random-phase correlation and a local short-range correction, evaluated once on HSE06's orbitals. That is for the whole cell of 64 sites at 500 eV, without the cores' correlation, at the one k-point (½, ½, 0).", "known_error": "It wasn't checked on this sort of defect, and was no nearer than r²SCAN to other guests' measured barriers. Other k-points moved its change by up to 0.05 eV in five hops in Si and Ge.", "barrier_eV": 3.18, "each_run_with_its_scf": ["32.4 minutes on 32 vCPUs, with 28 GiB", "23.4 minutes on 32 vCPUs, with 29 GiB"]}, {"method": "CCSD(T) embedded in RPA+", "program": "dft", "how": "The value in RPA+ on HSE06's orbitals, plus the change when coupled cluster with singles, doubles and perturbative triples replaces it for a region around the defect, in the same cell and at the same k-point. It keeps about 8 to 11 virtual natural orbitals for each occupied one, with an MP2 correction for more. The rest of the crystal stays in RPA+.", "known_error": "It wasn't checked on this sort of defect, and was no nearer than r²SCAN to other guests' measured barriers. A larger region or more virtual orbitals moved it by up to 0.03 eV in five simple closed-shell hops.", "why_null": "It wasn't run, since a region of whole shells, with all the nearest neighbours of the atoms that change, would have over about 33 occupied orbitals, the limit that was set for these machines' memory.", "barrier_eV": null}], "structures": {"about": "r²SCAN's places in the smaller cell, in Å, of the atoms near the change, at the minimum and then at the saddle, where like atoms are paired by nearness. The saddle needn't lie beside the minimum, so the arrows needn't show a single hop, and an atom's periodic image may be nearer to the guest than the place that is shown.", "unit_cell_ang": [[4.784, 0.0, 0.0], [0.0, 4.784, 0.0], [0.0, 0.0, 4.784]], "supercell_ang": [[0.0, 0.0, 9.568], [9.568, 0.0, 0.0], [0.0, 9.568, 0.0]], "atoms": ["Ta 0.00 0.00 0.00 → -0.47 0.02 -0.26", "B -1.30 1.10 -1.30 → -2.22 -1.20 -1.28", "B -3.66 -1.24 -1.24 → -3.79 -0.93 -0.92", "As -2.41 -2.41 -2.41 → -2.08 -2.59 -2.62", "As -2.39 2.41 -2.39 → -2.38 2.36 -2.33", "B -1.30 -1.30 1.11 → -1.20 -1.30 1.30", "B 1.11 -1.30 -1.30 → 1.22 -1.27 -1.27", "As -0.03 -0.03 -2.60 → 0.03 -0.09 -2.64", "As -2.60 -0.03 -0.03 → -2.80 0.35 0.19", "B 1.33 1.33 1.33 → 1.23 1.24 1.24", "As 0.11 2.55 0.11 → 0.02 2.47 0.05", "As 2.55 0.11 0.11 → 2.41 0.01 -0.01", "As 0.11 0.11 2.55 → 0.00 0.02 2.48", "As -0.03 -2.60 -0.03 → 0.01 -2.57 -0.04", "B -1.24 -3.66 -1.24 → -1.11 -3.76 -1.26", "B -1.24 -1.24 -3.65 → -1.07 -1.29 -3.82", "As -4.79 0.01 -2.41 → -4.81 0.04 -2.38", "As -4.79 -2.41 0.01 → -4.82 -2.37 0.03", "B -3.57 1.20 -3.57 → -3.57 1.21 -3.56"]}, "run_times": ["r²SCAN single point, in the DFT code, 2 runs (65 atoms): 31 to 42 s each on 16 vCPUs (AMD EPYC).", "HSE06 single point, in the DFT code, 2 runs (65 atoms): 168 to 303 s each on 16 vCPUs (AMD EPYC).", "RPA+ single point on r²SCAN's orbitals, in the DFT code, 2 runs (65 atoms): 1,056 to 1,074 s each on 32 vCPUs (AMD EPYC).", "RPA+ single point on HSE06's orbitals, in the DFT code, 2 runs (65 atoms): 1,406 to 1,945 s each on 32 vCPUs (AMD EPYC, Intel Xeon)."]}